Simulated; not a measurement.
{"reaction": "[Sc(C₂H₆O₇P₂)(H₂O)₅]⁺ ⇌ [Sc(C₂H₅O₇P₂)(H₂O)₄] + H₂O + H⁺", "what": "Loss of a proton from Sc(III) with 1 × 1-hydroxyethane-1,1-diphosphonate, at a net charge of +1", "ligand": {"name": "1-hydroxyethane-1,1-diphosphonate", "as_a_neutral_molecule": "C₂H₈O₇P₂", "SMILES_without_its_movable_protons,_and_with_its_donors_numbered": "[O-:1]P([O-:2])(=[O:3])C(C)([O-:7])P([O-:4])([O-:5])=[O:6]"}, "about": "An equilibrium in water at 25 °C and infinite dilution, of the sort that decides what wet etches, cleans and polishes dissolve and keep in solution. A complex here has one central atom, and is given in its lowest form found, with whatever number of bound waters that has. Ions and ligands are crossed to fill series, so many of these species would really precipitate, polymerise or react further, or form too slowly to be seen, and none of that is considered.", "series": ["Loss of a proton from M(III) with 1 × 1-hydroxyethane-1,1-diphosphonate, at a net charge of +1", "Loss of a proton from Sc(III) with 1 × L, at a net charge of +1", "Loss of a proton from Sc(III) with n × 1-hydroxyethane-1,1-diphosphonate, at a net charge of +3 − 2n", "Loss of a proton from Sc(III) with 1 × 1-hydroxyethane-1,1-diphosphonate, at a net charge of q"], "method": {"solvent": "There are two models of the water, both inside a continuum. The fuller one gives each solute 12 explicit outer waters, beyond any that are bound to its centre. The other has no outer waters. The continuum has no hydrogen bonds, and hydrates small or highly charged ions too weakly, so without outer waters a reaction that neutralises charge is often too favourable by many powers of ten.", "structures": "The learned potential OrbMol-v2, with a cheap continuum and corrections from DFT, searched the number of bound waters, the donors, the protons' places, the shape and the conformation. The lowest forms were then relaxed in B3LYP-D4 by PySCF, in C-PCM water with SMD's radii, with def2-SVP on H to F, def2-TZVP on heavier atoms (less the main groups' f functions), and diffuse functions on N, chalcogens and halogens. They were ranked by their free energy in ωB97M-V, the main method, less 8 kJ/mol for each bound water, which is our estimate of its gain from outer waters. The lowest was given outer waters, as were any close second and any likely form with one or two more bound waters, which may last only among outer ones. The lowest of those was then taken, by that method and the potential's vibrations, or by DFT's own where those were in doubt. It's used in every method. The model with no outer waters uses the form from which that cluster was begun, which needn't be its own lowest. Except under its clusters, a species is described below as it is with no outer waters.", "outer_waters": "The learned potential searched about 250 arrangements of the outer waters on that form, and B3LYP-D4 relaxed the whole of the likeliest cluster in which the solute keeps its protons and ligands. Its vibrations are from one-sided differences of DFT's forces, less the potential's estimate of their anharmonic error. A solute X has the chemical potential of X(H₂O)₁₂, less that of (H₂O)₁₂ at a twelfth of the liquid's concentration. One minimum so stands for the liquid's many arrangements. Bound waters may come off as it relaxes, which leaves more than 12 outer ones, and those further ones are subtracted at water's own chemical potential. The solute's conformation isn't searched again among the waters, so it may keep an inner hydrogen bond that they would really open. A free ligand, or an ion with only water's ligands, usually has the mean of two or three independent searches. Any CCSD(T) value with outer waters is ωB97M-V's, plus what CCSD(T) changes in the reaction without them, in which each proton is for this counted as H₃O⁺ less H₂O. There is none if a species has another form among the waters.", "free_energies": "All methods share the terms for nuclear motion: a rigid rotor with B3LYP-D4's unscaled harmonic vibrations, from differences of its forces, with Grimme's free-rotor entropy for modes under about 100 cm⁻¹. Small imaginary wavenumbers, which waters' nearly free turns often give, count as real. The terms include the spin's multiplicity and the symmetry number, which for a complex and its clusters is that of its donors on the nearest ideal polyhedron, halved if it's chiral and its ligand isn't. A linear complex has the whole molecule's, if that is larger. Other forms, conformers and orbital degeneracy aren't counted. Solutes are at 1 mol/L, and water is the pure liquid.", "energies": "Final energies are single points by PySCF, in the def2-TZVPD basis with density fitting, in SMD's continuum of water at 25 °C, with SMD18's radii for Br and I and at least 2 Å for each metal. Elements past Kr have def2's scalar-relativistic core potentials, and there is no other relativity, no spin–orbit coupling and no counterpoise correction. The second continuum is C-PCM, with 1.2 times the van der Waals radii (1.32 Å for H, and at least 2.4 Å for metals) and no surface tensions. The values in a vacuum are on the same structures. There most ions with two or more negative charges don't bind their last electrons, which only the basis holds in.", "water": "With outer waters, a water molecule's chemical potential is the step from (H₂O)₁₂ to (H₂O)₁₃, by the means of about 16 searches of each. Without them, it's that of one molecule in the continuum, at 55.34 mol/L.", "protons": "With outer waters, the proton's chemical potential is calculated, as the step from (H₂O)₁₂ to H⁺(H₂O)₁₂. Without them it isn't calculated: its hydration free energy is −1112.5 kJ/mol, which Tissandier and colleagues derived from measurements (as given by Kelly, Cramer and Truhlar, J. Phys. Chem. B 111, 408).", "properties": "Charges, spins and Wiberg's bond orders are of ωB97M-V's orbitals in SMD, in intrinsic atomic orbitals that are built on the free atoms' Hartree–Fock orbitals. The frontier levels are that calculation's too, where the lowest empty one is often a diffuse state, and the dipole is about the centre of mass.", "tests": "Of 464 species that were searched again with twice the starts, 13 came out over 14 kJ/mol lower with outer waters, which is 2.5 powers of ten in a constant, and 13 as much higher. The largest fall was 25 kJ/mol. Of 925 searches of outer waters on ions that had several, 1 ended over 25 kJ/mol above their middle one, or the lower of two. Such a stray is left out, but wouldn't be noticed in a complex with a ligand, which nearly always has only one. In 189 reactions with no outer waters, ωB97M-V/def2-QZVPPD was 2.9 kJ/mol from the main method on average (4.2% of their free energies' mean size). In 189 reactions with no outer waters, ωB97M-V by Psi4 was 0.9 kJ/mol from the main method on average (1.3% of their free energies' mean size).", "runs": "The runs below include those on rival forms, whose warnings needn't apply to the forms that are used."}, "results": [{"model": "with 12 outer waters", "equation": "[Sc(C₂H₆O₇P₂)(H₂O)₅]⁺ ⇌ [Sc(C₂H₅O₇P₂)(H₂O)₄] + H₂O + H⁺", "known_error": "Against 183 pKa values of complexes and oxoacids that were measured, or follow from measured constants, ωB97M-V's values with 12 outer waters were 1.6 powers of ten off on average (26% of their mean size), with a mean error of −0.3. The other methods' average misses were: PBE0-D3(BJ) 2.2, r²SCAN-D4 2.6, CCSD(T) 2.1 (on 81). Between like-charged cases that differ only in the ion or the ligand, the 1548 changes were off by 55% of their measured mean size, and 90% of the 1221 of a power of ten or more had the right sign. Within one oxidation state, the 563 changes were off by 80% of their measured mean size, and 85% of the 362 of a power of ten or more had the right sign. The check of ωB97M-V, whose marks were 2 powers of ten, 50% and 85%, was missed. For the 50 with this case's charges, the mean error was −0.1, with a standard deviation of 2.5. For the 4 with this ion, the mean error was −0.2. For the 4 with this ligand, the mean error was +0.4.", "scatter": "Independent searches of one solute's outer waters scatter by about 6 kJ/mol, which here is a standard deviation of about 1.4 in the value.", "pKa": {"ωB97M-V": 3.4, "PBE0-D3(BJ)": 0.9, "r²SCAN-D4": 1.2}, "agreement": "The 3 methods agree in sign, and span 2.5, or 74% of ωB97M-V's value. They share the structures and the model of the water, whose errors aren't in that spread."}, {"model": "with no outer waters", "equation": "[Sc(C₂H₆O₇P₂)(H₂O)₅]⁺ ⇌ [Sc(C₂H₅O₇P₂)(H₂O)₄] + H₂O + H⁺", "known_error": "Against 184 pKa values of complexes and oxoacids that were measured, or follow from measured constants, ωB97M-V's values with no outer waters were 3.7 powers of ten off on average (61% of their mean size), with a mean error of −1.6. The other methods' average misses were: PBE0-D3(BJ) 3.7, r²SCAN-D4 3.6, LC-ωPBE-D3(BJ) 3.8, CCSD(T) 4.3 (on 98). Between like-charged cases that differ only in the ion or the ligand, the 1583 changes were off by 91% of their measured mean size, and 87% of the 1256 of a power of ten or more had the right sign. Within one oxidation state, the 564 changes were off by 118% of their measured mean size, and 85% of the 363 of a power of ten or more had the right sign. The check of ωB97M-V, whose marks were 2 powers of ten, 50% and 85%, was missed. For the 50 with this case's charges, the mean error was −2.6, with a standard deviation of 3.1. For the 4 with this ion, the mean error was −1.9. For the 4 with this ligand, the mean error was +0.4.", "pKa": {"ωB97M-V": -0.9, "PBE0-D3(BJ)": 1.7, "r²SCAN-D4": 0.7, "LC-ωPBE-D3(BJ)": 1.3}, "agreement": "The 4 methods differ in sign, and span 2.6. They share the structures and the model of the water, whose errors aren't in that spread.", "in_another_continuum": {"ωB97M-V in C-PCM": -0.8}}], "free_energy's_parts_kJ_per_mol": {"ωB97M-V energy in a vacuum": 1119.9, "ωB97M-V SMD solvation": 80.1, "the protons' cited hydration": -1112.5, "B3LYP-D4 nuclear motion, with spin and symmetry": -92.6, "total with no outer waters": -5.1, "ωB97M-V change to the model with outer waters": 24.4, "total with 12 outer waters": 19.3}, "species": [{"species": "[Sc(C₂H₆O₇P₂)(H₂O)₅]⁺", "spin": "singlet", "coordination_number": 7, "shape": "capped trigonal prismatic", "opposite_each_other": ["H₂O and H₂O", "H₂O and phosphoryl O of C₂H₆O₇P₂", "H₂O and phosphoryl O of C₂H₆O₇P₂"], "bonds_to_the_centre": [{"donor": "phosphoryl O of C₂H₆O₇P₂", "B3LYP-D4_lengths_Å": [2.039, 2.113], "ωB97M-V_bond_orders": [0.55, 0.46]}, {"donor": "H₂O", "B3LYP-D4_lengths_Å": [2.203, 2.234, 2.238, 2.239, 2.275], "ωB97M-V_bond_orders": [0.33, 0.32, 0.32, 0.33, 0.3]}], "ωB97M-V_charges_e": {"Sc": 1.42, "C₂H₆O₇P₂": -1.22, "H₂O, on average": 0.16}, "the_ligands'_movable_protons_are_on": {"phosphoryl O": 2, "alcohol O": 1}, "most_positive_proton": {"on": "O", "ωB97M-V_charge_e": 0.441, "B3LYP-D4_bond_length_Å": 0.974}, "ωB97M-V_levels_eV": {"highest filled": -10.078, "lowest empty": 0.398}, "ωB97M-V_dipole_D": 27.97, "ωB97M-V_SMD_solvation_energy_kJ_per_mol": -505.5, "B3LYP-D4_zero_point_energy_kJ_per_mol": 614.1, "symmetry_number": 1, "searched": {"relaxations by the learned potential": 308, "constitutions ranked by DFT": 32, "forms that DFT began to relax": 9}, "other_forms": [{"form": "[Sc(C₂H₆O₇P₂)(H₂O)₆]⁺", "spin": "singlet", "shape": "square antiprismatic", "donors": {"phosphoryl O of C₂H₆O₇P₂": 2, "H₂O": 6}, "the_ligands'_movable_protons_are_on": {"phosphoryl O": 2, "alcohol O": 1}, "free_energy_above_it_with_no_outer_waters_kJ_per_mol": {"ωB97M-V": 5.0, "PBE0-D3(BJ)": 11.5, "r²SCAN-D4": 4.7, "LC-ωPBE-D3(BJ)": 11.4}}, {"form": "[Sc(C₂H₆O₇P₂)(H₂O)₄]⁺", "spin": "singlet", "shape": "octahedral", "donors": {"phosphoryl O of C₂H₆O₇P₂": 2, "H₂O": 4}, "the_ligands'_movable_protons_are_on": {"phosphoryl O": 2, "alcohol O": 1}, "free_energy_above_it_with_no_outer_waters_kJ_per_mol": {"ωB97M-V": -2.5, "PBE0-D3(BJ)": -8.3, "r²SCAN-D4": -1.2, "LC-ωPBE-D3(BJ)": -8.3}}], "B3LYP-D4_harmonic_wavenumbers_cm⁻¹": "47 68 84 89 107 117 139 149 164 166 180 185 187 200 205 214 217 221 240 242 243 249 250 257 270 273 286 302 308 318 323 326 334 339 359 363 373 382 396 405 427 450 466 508 521 533 537 556 579 592 624 645 673 781 818 858 870 920 937 960 1012 1049 1084 1112 1115 1137 1170 1223 1308 1386 1435 1444 1570 1572 1592 1608 1680 3042 3128 3148 3379 3409 3441 3738 3746 3746 3748 3750 3791 3795 3826 3828 3830", "B3LYP-D4_atoms_Å": "Sc 0.000 0.000 0.000; O -0.442 0.635 -1.886; P -1.380 0.424 -3.082; O -0.695 -0.614 -4.086; O -1.777 1.646 -3.825; C -2.835 -0.516 -2.410; C -3.783 -0.951 -3.526; O -3.481 0.390 -1.501; P -2.150 -1.961 -1.473; O -1.560 -1.413 -0.181; O -1.184 -2.701 -2.357; O -3.363 -2.936 -1.128; H -4.086 -0.081 -4.126; H -4.682 -1.410 -3.088; H -3.306 -1.688 -4.186; O 0.516 -1.245 1.742; O 0.610 1.545 1.502; O -1.796 1.248 0.472; O 1.063 -1.700 -1.077; O 2.099 0.632 -0.431; H -0.628 -1.511 -3.677; H -4.355 0.041 -1.257; H -3.965 -2.625 -0.428; H 0.580 -0.874 2.637; H 0.150 -2.140 1.833; H -0.012 1.875 2.170; H 1.466 1.455 1.952; H -2.158 1.198 1.371; H -2.530 0.985 -0.137; H 0.422 -2.242 -1.596; H 1.552 -2.322 -0.516; H 2.330 1.575 -0.444; H 2.496 0.239 -1.224", "forms_compared_with_outer_waters": {"about": "Each is from its own search, and as DFT left it. Their free energies are by ωB97M-V and the learned potential's vibrations, and are unsure by about 10 kJ/mol. ", "forms": [{"form": "[Sc(C₂H₆O₇P₂)(H₂O)₅]⁺", "spin": "singlet", "shape": "capped octahedral", "donors": {"phosphoryl O of C₂H₆O₇P₂": 2, "H₂O": 5}, "the_ligands'_movable_protons_are_on": {"phosphoryl O": 2, "alcohol O": 1}, "free_energy_kJ_per_mol": 0}, {"form": "[Sc(C₂H₆O₇P₂)(H₂O)₅]⁺", "spin": "singlet", "shape": "pentagonal bipyramidal", "donors": {"phosphoryl O of C₂H₆O₇P₂": 2, "H₂O": 5}, "the_ligands'_movable_protons_are_on": {"phosphoryl O": 2, "alcohol O": 1}, "free_energy_kJ_per_mol": 17}]}, "its_clusters_with_outer_waters": [{"hydrogen_bonds_given_to_the_outer_waters": 9, "hydrogen_bonds_taken_from_them": 7, "ωB97M-V_charge_on_them_e": 0.32, "B3LYP-D4_bonds_to_the_centre_Å": {"phosphoryl O of C₂H₆O₇P₂": [2.085, 2.146], "H₂O": [2.157, 2.168, 2.232, 2.258, 2.297]}, "ωB97M-V_chemical_potential_less_that_with_no_outer_waters_kJ_per_mol": -47.6}], "the_first_cluster's_B3LYP-D4_atoms_Å": "Sc 0.000 0.000 0.000; O -0.184 0.187 -2.069; P -1.131 0.059 -3.253; O -0.663 -1.166 -4.163; O -1.259 1.277 -4.110; C -2.772 -0.486 -2.577; C -3.716 -0.965 -3.681; O -3.316 0.654 -1.894; P -2.390 -1.831 -1.365; O -1.801 -1.160 -0.126; O -1.488 -2.838 -2.030; O -3.766 -2.517 -0.972; H -3.821 -0.188 -4.451; H -4.707 -1.170 -3.251; H -3.345 -1.884 -4.154; O -0.055 -0.929 1.946; O 0.601 1.564 1.513; O -1.487 1.654 -0.179; O 0.813 -2.036 -0.684; O 2.105 0.402 -0.324; H -0.700 -2.010 -3.657; H -4.127 0.390 -1.403; H -4.442 -1.854 -0.624; H 0.459 -0.578 2.687; H -0.431 -1.816 2.212; H -0.155 1.947 2.001; H 1.148 2.301 1.150; H -1.818 1.977 0.695; H -2.270 1.362 -0.710; H 0.127 -2.432 -1.270; H 0.981 -2.748 -0.018; H 2.403 1.344 -0.259; H 2.547 -0.031 -1.096; O -3.409 -0.255 1.931; H -2.789 -0.641 1.268; H -3.492 -0.925 2.627; O 2.420 3.031 0.140; H 2.186 3.567 -0.668; H 3.209 3.439 0.528; O -3.104 -4.494 1.122; H -2.442 -4.029 1.680; H -3.447 -3.812 0.517; O 0.868 -4.291 0.851; H 0.232 -4.767 0.248; H 1.618 -4.887 0.995; O 2.904 -1.217 -2.336; H 2.231 -1.758 -1.867; H 3.743 -1.684 -2.207; O -5.189 -0.467 -0.141; H -6.149 -0.427 -0.011; H -4.764 -0.305 0.736; O -0.871 3.466 -2.312; H -0.981 2.797 -3.021; H -1.036 2.956 -1.493; O -0.981 -3.330 2.547; H -0.911 -3.571 3.483; H -0.247 -3.809 2.082; O -2.019 2.072 2.430; H -2.580 1.258 2.433; H -2.564 2.783 2.798; O -1.102 -5.262 -0.710; H -1.213 -4.465 -1.276; H -1.833 -5.164 -0.057; O 1.668 4.365 -2.063; H 0.745 4.027 -2.217; H 2.177 4.077 -2.836; O -3.599 2.675 -4.655; H -4.162 2.524 -3.882; H -2.787 2.156 -4.459"}, {"species": "[Sc(C₂H₅O₇P₂)(H₂O)₄]", "spin": "singlet", "coordination_number": 7, "shape": "pentagonal bipyramidal", "opposite_each_other": ["H₂O and phosphoryl O of C₂H₅O₇P₂"], "bonds_to_the_centre": [{"donor": "phosphoryl O of C₂H₅O₇P₂", "B3LYP-D4_lengths_Å": [2.061, 2.144, 2.193], "ωB97M-V_bond_orders": [0.52, 0.45, 0.4]}, {"donor": "H₂O", "B3LYP-D4_lengths_Å": [2.196, 2.225, 2.23, 2.268], "ωB97M-V_bond_orders": [0.33, 0.32, 0.32, 0.29]}], "ωB97M-V_charges_e": {"Sc": 1.38, "C₂H₅O₇P₂": -2.1, "H₂O, on average": 0.18}, "the_ligands'_movable_protons_are_on": {"alcohol O": 1, "phosphoryl O": 1}, "most_positive_proton": {"on": "O", "ωB97M-V_charge_e": 0.442, "B3LYP-D4_bond_length_Å": 0.971}, "ωB97M-V_levels_eV": {"highest filled": -9.452, "lowest empty": 0.449}, "ωB97M-V_dipole_D": 29.94, "ωB97M-V_SMD_solvation_energy_kJ_per_mol": -394.6, "B3LYP-D4_zero_point_energy_kJ_per_mol": 511.6, "symmetry_number": 1, "searched": {"relaxations by the learned potential": 308, "constitutions ranked by DFT": 32, "forms that DFT began to relax": 9}, "other_forms": [{"form": "[Sc(C₂H₅O₇P₂)(H₂O)₆]", "spin": "singlet", "shape": "square antiprismatic", "donors": {"phosphoryl O of C₂H₅O₇P₂": 2, "H₂O": 6}, "the_ligands'_movable_protons_are_on": {"alcohol O": 1, "phosphoryl O": 1}, "free_energy_above_it_with_no_outer_waters_kJ_per_mol": {"ωB97M-V": 20.0, "PBE0-D3(BJ)": 23.9, "r²SCAN-D4": 15.0, "LC-ωPBE-D3(BJ)": 28.5}}, {"form": "[Sc(C₂H₆O₇P₂)(OH)(H₂O)₃]", "spin": "singlet", "shape": "octahedral", "donors": {"phosphoryl O of C₂H₆O₇P₂": 2, "H₂O": 3, "OH": 1}, "the_ligands'_movable_protons_are_on": {"phosphoryl O": 2, "alcohol O": 1}, "free_energy_above_it_with_no_outer_waters_kJ_per_mol": {"ωB97M-V": 8.1, "PBE0-D3(BJ)": 3.9, "r²SCAN-D4": 8.2, "LC-ωPBE-D3(BJ)": 5.1}}], "B3LYP-D4_harmonic_wavenumbers_cm⁻¹": "60i 44 60 63 74 106 125 131 141 152 163 174 185 186 194 204 214 226 229 240 243 244 250 268 282 298 304 312 328 343 348 366 372 388 399 408 412 472 488 509 518 524 540 550 563 582 636 678 787 837 918 945 954 992 1078 1087 1112 1130 1187 1216 1324 1385 1432 1443 1545 1554 1559 1571 3041 3125 3144 3532 3708 3743 3748 3752 3756 3819 3832 3833 3839", "B3LYP-D4_atoms_Å": "Sc 0.000 0.000 0.000; O 1.023 1.722 0.763; P 0.064 1.949 1.968; O -0.215 3.360 2.365; O -1.150 1.077 1.525; C 0.890 0.981 3.333; C 0.483 1.449 4.725; O 2.313 1.144 3.208; P 0.501 -0.818 3.091; O 0.698 -1.110 1.590; O -1.072 -0.942 3.407; O 1.249 -1.700 4.027; H -0.605 1.383 4.861; H 0.788 2.496 4.866; H 0.970 0.833 5.497; O -2.062 -0.834 -0.051; O 0.106 -1.931 -1.185; O -0.734 1.064 -1.775; O 1.974 0.083 -1.035; H 2.535 1.139 2.260; H -1.561 -0.322 2.820; H -2.632 -0.645 0.711; H -2.183 -1.770 -0.274; H 0.684 -2.615 -0.809; H 0.351 -1.868 -2.123; H -1.563 0.827 -2.222; H -0.138 1.419 -2.454; H 2.452 -0.719 -1.299; H 2.616 0.662 -0.592", "forms_compared_with_outer_waters": {"about": "Each is from its own search, and as DFT left it. Their free energies are by ωB97M-V and the learned potential's vibrations, and are unsure by about 10 kJ/mol. ", "forms": [{"form": "[Sc(C₂H₅O₇P₂)(H₂O)₄]", "spin": "singlet", "shape": "pentagonal bipyramidal", "donors": {"phosphoryl O of C₂H₅O₇P₂": 3, "H₂O": 4}, "the_ligands'_movable_protons_are_on": {"alcohol O": 1, "phosphoryl O": 1}, "free_energy_kJ_per_mol": 0}, {"form": "[Sc(C₂H₅O₇P₂)(H₂O)₆]", "spin": "singlet", "shape": "square antiprismatic", "donors": {"phosphoryl O of C₂H₅O₇P₂": 2, "H₂O": 6}, "the_ligands'_movable_protons_are_on": {"alcohol O": 1, "phosphoryl O": 1}, "free_energy_kJ_per_mol": 15}]}, "its_clusters_with_outer_waters": [{"hydrogen_bonds_given_to_the_outer_waters": 7, "hydrogen_bonds_taken_from_them": 8, "ωB97M-V_charge_on_them_e": 0.12, "B3LYP-D4_bonds_to_the_centre_Å": {"phosphoryl O of C₂H₅O₇P₂": [2.087, 2.2, 2.244], "H₂O": [2.166, 2.209, 2.217, 2.243]}, "ωB97M-V_chemical_potential_less_that_with_no_outer_waters_kJ_per_mol": -39.4}], "the_first_cluster's_B3LYP-D4_atoms_Å": "Sc 0.000 0.000 0.000; O 0.819 1.940 0.636; P -0.302 2.281 1.641; O -0.758 3.711 1.679; O -1.385 1.229 1.268; C 0.393 1.710 3.266; C -0.296 2.344 4.467; O 1.786 2.047 3.317; P 0.241 -0.140 3.282; O 0.633 -0.633 1.885; O -1.334 -0.409 3.493; O 0.977 -0.779 4.413; H -1.381 2.172 4.435; H -0.116 3.429 4.461; H 0.097 1.926 5.406; O -2.003 -0.997 -0.158; O 0.480 -2.102 -0.517; O -0.837 0.999 -1.784; O 1.849 0.156 -1.117; H 2.180 1.872 2.445; H -1.832 0.063 2.790; H -2.764 -0.395 -0.188; H -2.080 -1.610 -0.937; H 0.467 -2.742 0.255; H -0.124 -2.494 -1.185; H -1.781 1.301 -1.685; H -0.358 1.806 -2.116; H 1.950 -0.367 -1.959; H 2.197 1.066 -1.286; O 1.979 -1.252 -3.401; H 2.560 -0.859 -4.069; H 1.061 -1.098 -3.731; O -3.432 4.067 2.460; H -2.479 3.994 2.233; H -3.814 3.261 2.060; O -2.213 -2.794 2.059; H -1.983 -2.187 2.786; H -2.214 -2.203 1.277; O -3.275 2.071 -1.472; H -3.715 1.848 -0.613; H -3.958 2.013 -2.156; O 1.892 -3.282 3.705; H 1.616 -2.377 3.990; H 2.827 -3.195 3.468; O 0.209 3.357 -2.569; H 0.030 3.640 -3.478; H -0.440 3.848 -1.994; O 2.568 2.814 -1.211; H 2.052 2.720 -0.379; H 1.878 3.125 -1.837; O -0.684 -0.774 -3.892; H -1.060 -0.425 -4.714; H -0.797 -0.067 -3.212; O 0.300 -3.854 1.486; H 0.884 -3.648 2.254; H -0.602 -3.574 1.771; O -1.678 4.364 -0.908; H -1.360 4.195 0.008; H -2.320 3.644 -1.084; O -4.004 1.611 1.091; H -4.493 0.843 1.423; H -3.042 1.415 1.247; O -1.644 -2.654 -2.213; H -2.147 -3.416 -2.534; H -1.415 -2.097 -2.996"}], "run_times": ["a search by a learned potential (OrbMol-v2, with a cheap continuum), with single points and forces by B3LYP-D4 in C-PCM water in PySCF, 2 runs (38 to 39 atoms): 1,163 to 1,559 s each on 16 vCPUs (AMD EPYC, Intel Xeon).", "relaxation of the likeliest forms by B3LYP-D4 in C-PCM water, in PySCF, 2 runs (35 to 36 atoms): 1,605 to 2,114 s each on 16 vCPUs (AMD EPYC, Intel Xeon).", "a search by a learned potential (OrbMol-v2, with a cheap continuum), with single points by B3LYP-D4 in C-PCM water in PySCF (3 atoms): 18 s on 8 vCPUs (AMD EPYC).", "relaxation of the likeliest forms by B3LYP-D4 in C-PCM water, in PySCF (3 atoms): 17 s on 4 vCPUs (AMD EPYC).", "vibrations by B3LYP-D4 in C-PCM water, in PySCF (3 atoms): 5 s on 4 vCPUs (AMD EPYC).", "def2-TZVPD single points in PySCF, in four functionals in SMD water, and in ωB97M-V also in C-PCM and a vacuum (3 atoms): 11 s on 4 vCPUs (AMD EPYC).", "def2-TZVPD single points in PySCF, in four functionals in SMD water, and in ωB97M-V also in C-PCM and a vacuum, 6 runs (29 to 33 atoms): 982 to 1,685 s each on 8 vCPUs (AMD EPYC, Intel Xeon).", "def2-TZVPD single points in PySCF, in four functionals in SMD water, and in ωB97M-V also in C-PCM and a vacuum, 2 runs (35 to 36 atoms): 816 to 1,210 s each on 16 vCPUs (AMD EPYC).", "vibrations by B3LYP-D4 in C-PCM water, in PySCF, 7 runs (29 to 36 atoms): 1,189 to 2,212 s each on 32 vCPUs (AMD EPYC, Intel Xeon).", "a search of outer waters by a learned potential (OrbMol-v2, with a cheap continuum), 4 runs (65 to 72 atoms): 1,590 to 1,884 s each on 32 vCPUs (AMD EPYC).", "relaxation with outer waters by B3LYP-D4 in C-PCM water, in PySCF, 4 runs (65 to 72 atoms): 1,471 to 3,216 s each on 32 vCPUs (AMD EPYC).", "def2-TZVPD single points in PySCF, in three functionals in SMD water, 4 runs (65 to 72 atoms): 915 to 1,275 s each on 60 vCPUs (AMD EPYC, Intel Xeon).", "vibrations with outer waters by B3LYP-D4 in C-PCM water, in PySCF, 10 runs (65 to 69 atoms): 2,494 to 6,252 s each on 32 vCPUs (AMD EPYC, Intel Xeon)."]}